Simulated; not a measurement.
{"material": "HfO2 with Al on 3.12% of the cation sites and V on 3.12% of the cation sites, stress-free", "wanted": "its permittivity, stiffness and piezoelectric constants", "series": ["HfO2 with 1 Al on cation sites and 1 X on cation sites, in a cell of 32 formula units, stress-free: the element X changes", "Fluorite oxides with 1 Al on cation sites and 1 V on cation sites, in a cell of 32 formula units, stress-free: the host changes", "HfO2 with 1 X on cation sites and 1 V on cation sites, in a cell of 32 formula units, stress-free: the element X changes", "HfO2 with n Al on cation sites and n V on cation sites, in a cell of 32 formula units, stress-free: the number n changes"], "method": "Plane-wave PAW DFT in our DFT code, at 0 K, in a neutral periodic cell of 32 formula units, Hf30AlVO64, with a smooth cutoff centred at 570 eV (510 in HSE06). Structures were searched with the learned potential PET-MAD, and relaxed on the forces of r²SCAN+rVV10. The cations are in one fixed quasi-random arrangement. The search for the tetragonal phase leans against forms in which Hf and Zr lose their eighth bond, so such a form can lie lower. The cell's edges are relaxed and its angles held, but for the monoclinic one. Values in r²SCAN, PBEsol, LDA and HSE06 are each relaxed again in that functional, on its own lattice. Gaps are between the last filled and the first empty level on four k-points that include Γ, after a search for lower electronic states. Optical permittivities and Born charges are by perturbation theory, on k-points that our DFT code refines. The ions' harmonic response, the stiffness and the Berry phases are by finite differences on the k-point (¼, ¼, ¼), and in HSE06 on those four points.", "definitions": "Permittivities are relative and at fixed strain, stiffnesses are at fixed field, and piezoelectric constants are the proper ones. All are those of one domain, with no part from moving walls, hopping defects or a change of phase. Axes 1, 2 and 3 are x, y and z, which lie along or near each cell's a, b and c. In the polar phase a is the long axis, and c points along the polarisation as counted from the fluorite structure. The tetragonal phase has a cell like the fluorite's, and its fourfold axis is that of its largest shift, which is usually a. d33f is along c, with the plane across it clamped. A mean is a third of the trace. The effective polar frequency is that at which one vibration with all the Born charges' strength would give the ions' part of the permittivity. The shifts are means along axis 3, for a field or a strain along it, and linearity is tested only there. Coordinations are Hoppe's effective ones.", "known_errors": ["Mean errors of r²SCAN+rVV10 against measurements at room temperature, with marks that were set beforehand: monoclinic and polar fluorites' static permittivity, 17% on 4 values (mark 25%); bulk yttria-stabilised zirconia's static permittivity, 21% on 4 values (mark 20%) and 44% on 1 change with doping, which misses; doped tetragonal and cubic films' static permittivity, 41% on 6 values (mark 25%), which misses; yttria-stabilised zirconia's optical permittivity, 9% on 1 value (mark 10%).", "For HfO2 and its alloys alone, the sizes were off by these amounts: static permittivity −31 to +145% (8 values).", "For ZrO2 and its alloys alone, the sizes were off by these amounts: static permittivity −11 to +27% (6 values); optical permittivity +9% (1 value).", "Laboratories differ by up to about half on these permittivities. Stiffnesses, piezoelectric constants, strained films and uncompensated vacancies weren't checked against measurements.", "Against denser k-meshes, in one or two doped cells, the semilocal permittivities, stiffnesses and e33 moved by 0.2% at most, and the shears' e by under 2%, but the one k-point splits tetragonal HfO2's two equal principal values by up to 6%.", "In 16 polar cells VASP, along our DFT code's patterns of shifts, differed on average by 2.9% in the ions' part of ε33, 3.7% in e33 and 0.6% in C33.", "In 3 doped hafnias, the standard deviation between two or three quasi-random arrangements was 0 to 2% in the monoclinic phase's mean static permittivity, 1 to 5% in the polar one's, 18 to 39% in the tetragonal one's and 7 to 43% in e33.", "In 5 doped zirconias, the standard deviation between two or three quasi-random arrangements was 0 to 1% in the monoclinic phase's mean static permittivity, 1 to 10% in the polar one's, 2 to 7% in the tetragonal one's and 3 to 32% in e33."], "doubts": ["Some of these results are doubtful; see the notes after them."], "phases": {"polar orthorhombic (Pca2₁)": {"mean_static_permittivity": {"r²SCAN+rVV10": 24.3, "r²SCAN": 25.0, "PBEsol": 26.1, "LDA": 24.4, "HSE06": 24.2}, "static_permittivity_11_22_33": {"r²SCAN+rVV10": [21.8, 25.8, 25.2], "r²SCAN": [21.6, 27.3, 26.2], "PBEsol": [24.1, 27.5, 26.7], "LDA": [22.6, 25.8, 24.7], "HSE06": [20.5, 26.5, 25.7]}, "mean_optical_permittivity": {"r²SCAN+rVV10": 4.82, "r²SCAN": 4.78, "PBEsol": 5.25, "LDA": 5.3, "HSE06": 4.45}, "e33_C_per_m2": {"r²SCAN+rVV10": -1.6, "r²SCAN": -1.59, "PBEsol": -1.51, "LDA": -1.69, "HSE06": -1.63}, "e31_C_per_m2": {"r²SCAN+rVV10": -2.56, "r²SCAN": -2.92, "PBEsol": -2.56, "LDA": -2.2, "HSE06": -2.96}, "e32_C_per_m2": {"r²SCAN+rVV10": -1.71, "r²SCAN": -1.69, "PBEsol": -1.69, "LDA": -1.74, "HSE06": -1.6}, "e15_C_per_m2": {"r²SCAN+rVV10": -0.48, "r²SCAN": -0.62, "PBEsol": -0.45, "LDA": -0.3, "HSE06": -0.67}, "e24_C_per_m2": {"r²SCAN+rVV10": 0.78, "r²SCAN": 0.77, "PBEsol": 0.82, "LDA": 0.79, "HSE06": 0.67}, "d33_pm_per_V": {"r²SCAN+rVV10": -1.9, "r²SCAN": -1.8, "PBEsol": -1.6, "LDA": -2.4, "HSE06": -2.1}, "d31_pm_per_V": {"r²SCAN+rVV10": -6.7, "r²SCAN": -9.2, "PBEsol": -7.1, "LDA": -4.8, "HSE06": -10.0}, "d32_pm_per_V": {"r²SCAN+rVV10": -1.5, "r²SCAN": -1.0, "PBEsol": -1.6, "LDA": -2.0, "HSE06": -0.5}, "d15_pm_per_V": {"r²SCAN+rVV10": -6.0, "r²SCAN": -9.1, "PBEsol": -6.0, "LDA": -3.6, "HSE06": -10.7}, "d24_pm_per_V": {"r²SCAN+rVV10": 9.2, "r²SCAN": 9.3, "PBEsol": 10.5, "LDA": 9.3, "HSE06": 8.1}, "d33f_pm_per_V": {"r²SCAN+rVV10": -4.03, "r²SCAN": -4.02, "PBEsol": -3.99, "LDA": -4.37, "HSE06": -4.15}, "C11_C22_C33_GPa": {"r²SCAN+rVV10": [332, 393, 397], "r²SCAN": [296, 391, 395], "PBEsol": [319, 375, 379], "LDA": [362, 390, 391], "HSE06": [281, 395, 395]}, "C23_C13_C12_GPa": {"r²SCAN+rVV10": [128, 97, 125], "r²SCAN": [127, 84, 114], "PBEsol": [124, 98, 122], "LDA": [127, 109, 136], "HSE06": [126, 76, 111]}, "C44_C55_C66_GPa": {"r²SCAN+rVV10": [86, 82, 121], "r²SCAN": [84, 71, 113], "PBEsol": [79, 77, 113], "LDA": [85, 86, 126], "HSE06": [84, 66, 110]}, "Hill_bulk_and_shear_moduli_GPa": {"r²SCAN+rVV10": [201, 107], "r²SCAN": [190, 101], "PBEsol": [195, 100], "LDA": [209, 108], "HSE06": [185, 99]}, "gap_eV": {"r²SCAN+rVV10": 1.88, "r²SCAN": 1.97, "PBEsol": 1.63, "LDA": 1.55, "HSE06": 3.38}, "lattice_constants_A": {"r²SCAN+rVV10": [5.246, 4.997, 5.032], "r²SCAN": [5.269, 5.01, 5.047], "PBEsol": [5.241, 4.998, 5.03], "LDA": [5.188, 4.957, 4.985], "HSE06": [5.272, 5.013, 5.05]}, "what_explains_them_in_r²SCAN+rVV10": {"volume_per_cation_site_A3": 32.98, "density_g_per_cm3": 10.159, "by_element": {"Al": {"coordination": 5.2, "bond_A": 1.949, "bader_charge_e": 2.6, "mean_born_charge_e": 3.51, "shift_against_O_pm_per_MV_per_cm": 0.74, "shift_against_O_pm_per_percent_of_strain": -0.57}, "Hf": {"coordination": 6.6, "bond_A": 2.123, "bader_charge_e": 2.73, "mean_born_charge_e": 5.21, "shift_against_O_pm_per_MV_per_cm": 0.81, "shift_against_O_pm_per_percent_of_strain": -1.11}, "V": {"coordination": 4.9, "bond_A": 1.851, "bader_charge_e": 2.36, "mean_born_charge_e": 5.66, "shift_against_O_pm_per_MV_per_cm": 0.85, "shift_against_O_pm_per_percent_of_strain": -1.31}, "O": {"coordination": 3.3, "bond_A": 2.103, "bader_charge_e": -1.36, "mean_born_charge_e": -2.59}}, "largest_shear_stress_that_the_held_shape_leaves_GPa": 1.0, "anions'_mean_polar_shift_A": 0.255, "effective_polar_frequency_per_cm": 289, "ions'_part_of_the_permittivity_33": {"linear": 20.4, "between fields of ±1 MV/cm": 20.4}, "with_the_ions_clamped": {"e33_C_per_m2": 0.6, "C33_GPa": 459}, "ions'_part_of_e33_C_per_m2": {"linear": -2.2, "between strains of ±0.5%": -2.2}}}, "tetragonal (P4₂/nmc)": {"mean_static_permittivity": {"r²SCAN+rVV10": 43.5, "r²SCAN": 47.1, "PBEsol": 40.1, "LDA": 38.9, "HSE06": 40.3}, "static_permittivity's_principal_values": {"r²SCAN+rVV10": [19.5, 49.7, 61.2], "r²SCAN": [19.6, 53.5, 68.3], "PBEsol": [21.0, 47.5, 52.0], "LDA": [20.7, 45.9, 50.1], "HSE06": [19.8, 47.7, 53.4]}, "mean_optical_permittivity": {"r²SCAN+rVV10": 4.78, "r²SCAN": 4.75, "PBEsol": 5.2, "LDA": 5.23, "HSE06": 4.45}, "Hill_bulk_and_shear_moduli_GPa": {"r²SCAN+rVV10": [210, 37]}, "gap_eV": {"r²SCAN+rVV10": 2.53, "r²SCAN": 2.54, "PBEsol": 2.24, "LDA": 2.21, "HSE06": 3.94}, "lattice_constants_A": {"r²SCAN+rVV10": [5.18, 5.042, 5.043], "r²SCAN": [5.204, 5.054, 5.053], "PBEsol": [5.173, 5.042, 5.043], "LDA": [5.114, 5.0, 5.003], "HSE06": [5.197, 5.057, 5.054]}, "share_of_Hf_and_Zr_with_eight_bonds_of_those_that_vacancies_allow": {"r²SCAN+rVV10": 0.63, "r²SCAN": 0.57, "PBEsol": 0.6, "LDA": 0.63, "HSE06": 0.57}, "what_explains_them_in_r²SCAN+rVV10": {"volume_per_cation_site_A3": 32.93, "density_g_per_cm3": 10.174, "by_element": {"Al": {"coordination": 4.3, "bond_A": 1.856, "bader_charge_e": 2.59, "mean_born_charge_e": 3.33, "shift_against_O_pm_per_MV_per_cm": 1.02}, "Hf": {"coordination": 6.5, "bond_A": 2.127, "bader_charge_e": 2.74, "mean_born_charge_e": 5.26, "shift_against_O_pm_per_MV_per_cm": 2.23}, "V": {"coordination": 4.0, "bond_A": 1.742, "bader_charge_e": 2.33, "mean_born_charge_e": 4.96, "shift_against_O_pm_per_MV_per_cm": 1.46}, "O": {"coordination": 3.1, "bond_A": 2.092, "bader_charge_e": -1.36, "mean_born_charge_e": -2.59}}, "largest_shear_stress_that_the_held_shape_leaves_GPa": 1.3, "anions'_mean_tetragonal_shift_along_a_b_c_A": [0.3, 0.01, 0.06], "effective_polar_frequency_per_cm": 204, "ions'_part_of_the_permittivity_33": {"linear": 52.1, "between fields of ±1 MV/cm": 51.7}}}, "monoclinic (P2₁/c)": {"mean_static_permittivity": {"r²SCAN+rVV10": 18.7, "r²SCAN": 18.9, "PBEsol": 20.8, "LDA": 18.6, "HSE06": 18.3}, "static_permittivity's_principal_values": {"r²SCAN+rVV10": [15.1, 19.6, 21.3], "r²SCAN": [15.4, 19.7, 21.7], "PBEsol": [15.8, 21.2, 25.4], "LDA": [14.9, 19.5, 21.4], "HSE06": [15.1, 18.9, 20.9]}, "mean_optical_permittivity": {"r²SCAN+rVV10": 4.68, "r²SCAN": 4.63, "PBEsol": 5.09, "LDA": 5.14, "HSE06": 4.31}, "Hill_bulk_and_shear_moduli_GPa": {"r²SCAN+rVV10": [194, 93]}, "gap_eV": {"r²SCAN+rVV10": 1.91, "r²SCAN": 1.97, "PBEsol": 1.62, "LDA": 1.6, "HSE06": 3.34}, "lattice_constants_A": {"r²SCAN+rVV10": [5.284, 5.08, 5.133], "r²SCAN": [5.314, 5.101, 5.132], "PBEsol": [5.276, 5.08, 5.139], "LDA": [5.211, 5.03, 5.109], "HSE06": [5.318, 5.112, 5.127]}, "what_explains_them_in_r²SCAN+rVV10": {"angles_deg": [90.0, 90.0, 99.0], "volume_per_cation_site_A3": 34.03, "density_g_per_cm3": 9.845, "by_element": {"Al": {"coordination": 5.6, "bond_A": 1.955, "bader_charge_e": 2.6, "mean_born_charge_e": 3.49, "shift_against_O_pm_per_MV_per_cm": 0.68}, "Hf": {"coordination": 6.6, "bond_A": 2.12, "bader_charge_e": 2.72, "mean_born_charge_e": 5.15, "shift_against_O_pm_per_MV_per_cm": 0.53}, "V": {"coordination": 4.3, "bond_A": 1.828, "bader_charge_e": 2.36, "mean_born_charge_e": 5.46, "shift_against_O_pm_per_MV_per_cm": 1.0}, "O": {"coordination": 3.3, "bond_A": 2.101, "bader_charge_e": -1.35, "mean_born_charge_e": -2.55}}, "largest_shear_stress_that_the_held_shape_leaves_GPa": 0.4, "effective_polar_frequency_per_cm": 335, "ions'_part_of_the_permittivity_33": {"linear": 14.9, "between fields of ±1 MV/cm": 14.9}}}}, "changes": {"from": "HfO2, stress-free", "the polar phase's mean static permittivity": {"r²SCAN+rVV10": 3.4, "r²SCAN": 3.4, "PBEsol": 3.8, "LDA": 3.3, "HSE06": 3.4, "methods_agree_on_the_sign": "yes"}, "the polar phase's e33, in C/m²": {"r²SCAN+rVV10": -0.2, "r²SCAN": -0.32, "PBEsol": -0.17, "LDA": -0.22, "HSE06": -0.33, "methods_agree_on_the_sign": "yes"}, "the polar phase's d33 with its plane clamped, in pm/V": {"r²SCAN+rVV10": -0.61, "r²SCAN": -0.92, "PBEsol": -0.57, "LDA": -0.73, "HSE06": -1.04, "methods_agree_on_the_sign": "yes"}, "the tetragonal phase's mean static permittivity": {"r²SCAN+rVV10": -36.1, "r²SCAN": -75.0, "PBEsol": -45.3, "LDA": -17.3, "HSE06": -41.0, "methods_agree_on_the_sign": "yes"}, "the monoclinic phase's mean static permittivity": {"r²SCAN+rVV10": 1.4, "r²SCAN": 1.3, "PBEsol": 2.6, "LDA": 1.1, "HSE06": 1.3, "methods_agree_on_the_sign": "yes"}}, "r²SCAN+rVV10_structure_of_the_polar_phase": {"cell_A": [[10.492, 0.0, 0.0], [0.0, 9.995, 0.0], [0.0, 0.0, 10.063]], "fractional_positions": {"Al": "0.9708 0.0051 0.9887", "Hf": "0.9831 0.9897 0.5006; 0.0158 0.7648 0.7568; 0.0171 0.7617 0.2463; 0.9805 0.4901 0.9959; 0.9924 0.4908 0.4954; 0.0125 0.2545 0.7461; 0.0167 0.2512 0.2431; 0.7654 0.9893 0.7518; 0.7713 0.9973 0.2439; 0.7406 0.7604 0.0064; 0.7329 0.7637 0.4976; 0.7689 0.4900 0.2519; 0.7293 0.2591 0.9986; 0.7387 0.2621 0.5061; 0.4879 0.9890 0.0005; 0.4849 0.9933 0.5025; 0.5085 0.7549 0.7467; 0.5182 0.7557 0.2512; 0.4808 0.4879 0.0058; 0.4832 0.4936 0.5020; 0.5130 0.2569 0.7543; 0.5192 0.2583 0.2564; 0.2624 0.9902 0.7567; 0.2696 0.9884 0.2512; 0.2329 0.7578 0.0033; 0.2310 0.7578 0.5021; 0.2628 0.4905 0.7519; 0.2645 0.4875 0.2503; 0.2289 0.2491 0.0000; 0.2359 0.2549 0.4994", "V": "0.7803 0.5043 0.7363", "O": "0.8602 0.8491 0.8697; 0.8825 0.8523 0.6220; 0.8650 0.8557 0.3699; 0.8970 0.8655 0.1152; 0.9309 0.5869 0.8115; 0.8162 0.5877 0.5804; 0.9329 0.5920 0.3241; 0.8190 0.5917 0.0745; 0.8457 0.3694 0.8607; 0.8917 0.3592 0.6195; 0.8682 0.3538 0.3719; 0.8841 0.3522 0.1173; 0.9303 0.0908 0.8267; 0.8192 0.0921 0.5772; 0.9347 0.0897 0.3244; 0.8200 0.0898 0.0648; 0.6143 0.8750 0.8752; 0.6327 0.8955 0.6262; 0.6166 0.8938 0.3765; 0.6415 0.8902 0.1268; 0.6902 0.6255 0.8098; 0.5679 0.6619 0.5687; 0.6847 0.6571 0.3235; 0.5710 0.6564 0.0695; 0.5954 0.3741 0.8920; 0.6512 0.3994 0.6465; 0.6192 0.3953 0.3869; 0.6344 0.3932 0.1337; 0.6770 0.1491 0.8266; 0.5691 0.1649 0.5712; 0.6876 0.1609 0.3249; 0.5706 0.1526 0.0814; 0.3622 0.8531 0.8763; 0.3825 0.8553 0.6278; 0.3672 0.8524 0.3776; 0.3946 0.8552 0.1255; 0.4337 0.5882 0.8233; 0.3185 0.5926 0.5750; 0.4338 0.5870 0.3212; 0.3149 0.5891 0.0751; 0.3538 0.3556 0.8772; 0.3887 0.3579 0.6275; 0.3673 0.3553 0.3784; 0.3838 0.3495 0.1286; 0.4321 0.0873 0.8238; 0.3177 0.0889 0.5748; 0.4356 0.0900 0.3254; 0.3194 0.0849 0.0694; 0.1042 0.9012 0.8919; 0.1316 0.8941 0.6330; 0.1158 0.8935 0.3814; 0.1514 0.8752 0.1408; 0.1791 0.6605 0.8227; 0.0654 0.6593 0.5750; 0.1810 0.6530 0.3279; 0.0652 0.6529 0.0702; 0.1054 0.3901 0.8717; 0.1393 0.3926 0.6222; 0.1165 0.3890 0.3718; 0.1330 0.3877 0.1216; 0.1818 0.1606 0.8165; 0.0677 0.1576 0.5697; 0.1853 0.1578 0.3188; 0.0649 0.1413 0.0683"}}, "notes_on_the_results": {"doubts": ["In every method the tetragonal cell has distorted with the cell's own period, and only 57 to 63% of the Hf and Zr that could have eight bonds keep them. That can halve its permittivity."]}, "run_times": ["one phase's search with PET-MAD, and its r²SCAN+rVV10 relaxations in our DFT code, 6 runs (96 atoms): 218 to 1,500 s each on 8 vCPUs (AMD EPYC, Intel Xeon).", "r²SCAN+rVV10 relaxations and responses to fields and strains, for 3 phases, in our DFT code (96 atoms): 256 s on one H100.", "the phases relaxed again in r²SCAN, in our DFT code, with steps from PET-MAD (96 atoms): 169 s on 8 vCPUs (AMD EPYC).", "r²SCAN relaxations and responses to fields and strains, for 3 phases, in our DFT code (96 atoms): 140 s on one H100.", "the phases relaxed again in PBEsol, in our DFT code, with steps from PET-MAD (96 atoms): 597 s on 8 vCPUs (Intel Xeon).", "PBEsol relaxations and responses to fields and strains, for 3 phases, in our DFT code (96 atoms): 114 s on one H100.", "the phases relaxed again in LDA, in our DFT code, with steps from PET-MAD (96 atoms): 210 s on 8 vCPUs (Intel Xeon).", "LDA relaxations and responses to fields and strains, for 3 phases, in our DFT code (96 atoms): 100 s on one H100.", "HSE06 relaxations and responses to fields and strains, for 3 phases, in our DFT code (96 atoms): 539 s on one H100."]}